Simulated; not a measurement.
{"formula": "Mn3IrGe", "space_group": "P2_13", "property": "dilute substitutional solute", "of": {"solute": "P"}, "method": {"name": "r²SCAN supercell, relaxed in a fixed cell and corrected for its strain", "program": "dft", "known_error": "In pure non-magnetic metals, plain r²SCAN missed 22 measured heats of solution by 0.13 eV on average and up to 0.5, 32 changes of volume by 0.6 Å³ and up to 3.8, with transition metals' the worst, and 18 bindings with a vacancy by 0.07 eV and up to 0.2, and all three heats at saturation were 0.3 to 0.7 eV too high; no compound was checked; no magnet was checked in this functional."}, "notes": ["One atom of P took the place of one of Ge or Mn or Ir in a ferrimagnetic supercell of 60 atoms that repeats every 9.3 Å, and the atoms were relaxed in the fixed cell. Each of five unlike sites was calculated.", "The values leave out spin–orbit coupling.", "The remaining notes are on the crystal's structure and ground state.", "A non-collinear magnetic order, of which none was calculated, may be lower.", "r²SCAN can give a metal moments that are too large, or that the real one lacks, and can choose the wrong order.", "r²SCAN's large moments on Mn made several metals' volumes over 5% too large in our tests."], "caution": "Some of these results are doubtful; see the notes after them.", "structure": {"cell": {"a": 6.638}, "sites": [["Mn", "12b", 0.0472, 0.1314, 0.7937], ["Ir", "4a", 0.5642, 0.5642, 0.5642], ["Ge", "4a", 0.1891, 0.1891, 0.1891]], "relaxed_in": "r²SCAN", "starting_structure": "a calculated one from the Materials Project"}, "values": {"replaces": "Ge", "heat_of_solution_from_its_element_eV": -0.63, "chemical_potential_of_the_replaced_atom_for_that_heat_from_its_element_eV": -0.21, "heat_of_solution_at_saturation_eV": 0.72, "change_of_volume_Å3_per_solute_atom": -4.4}, "ground_state": {"method": "r²SCAN", "program": "dft", "energy_above_hull_meV_per_atom": 0, "magnetic_order": "ferrimagnetic", "kind_of_order_is_decided_in_this_method": false}, "notes_on_the_results": {"notes": ["Its heat of solution on Ge is −0.63 eV, counted from black P (space group Cmce; measured enthalpies usually start from red P or else from white P, which lies higher), so dissolving it gives off heat. That is for the growth of the host that favours the solute most, with a chemical potential, counted from the element at 0 K, of −0.21 eV for Ge, in equilibrium with solid Mn₃Ir (structure by analogy). The heat would be 0.33 eV on Mn, 0.47 eV on Mn, 0.52 eV on Mn and 1.45 eV on Ir, in the growth that favours each. So those differences needn't be site preferences. The P prefers the site of Ge to that of Mn by 0.98 eV where the host is grown poorest in Ge or Ir, and the site of Ge to that of Mn by 0.92 eV where it is poorest in Mn. At saturation the heat on Ge is 0.72 eV, with chemical potentials, counted from the elements at 0 K, of −1.34 eV for P and −0.21 eV for Ge, in equilibrium with solid Mn₃Ir (structure by analogy), solid MnIrGe (structure by analogy) and solid Mn₆Ge₂P (structure by analogy). That heat depends on how stable solid Mn₃Ir, solid MnIrGe and solid Mn₆Ge₂P really are, for which only a predicted structure was used. The higher the heat at saturation, the less dissolves.", "With the P on Ge, relaxing moves the nearest atoms: 3 Ir by 0.14 Å inwards on average; 9 Mn by between 0.04 Å inwards and 0.07 Å outwards. The P ends 0.06 Å off the site, and as nearest neighbours has 3 Ir at 2.36 Å and 9 Mn at 2.54 to 2.94 Å. By the cell's stress and the host's bulk modulus, each atom of P would shrink the crystal by 4.4 Å³, or 30% of a mean atom's volume. The P has next to no moment. It leaves the crystal's net moment as it is.", "On Mn the P would change the volume by +1.3 Å³, and has 3 Ir at 2.42 to 3.28 Å, 6 Mn at 2.55 to 2.97 Å and 3 Ge at 2.73 to 3.03 Å. On Mn it would change the volume by +1.4 Å³, and has 3 Ir at 2.42 to 3.20 Å, 6 Mn at 2.48 to 2.97 Å and 3 Ge at 2.66 to 3.20 Å. On Mn it would change the volume by +2.2 Å³, ends 0.58 Å off the site, and has 6 Mn at 2.46 to 2.92 Å, 1 Ge at 2.50 Å and 1 Ir at 2.51 Å. On Ir it would change the volume by +1.6 Å³, and has 3 Ge at 2.51 to 2.85 Å and 9 Mn at 2.55 to 3.02 Å.", "No site between the atoms was calculated. Each cell was relaxed again after the P had been pushed 0.3 Å off its place, so that no symmetry could hold it. That lowered the cell's energy by 0.05 eV for the lone P on Mn, and the results above are for that form. A lower form may still have been missed. Zero-point motion and the entropy of vibrations are left out.", "The remaining notes are on the crystal's structure and ground state.", "The magnetic order is undecided, since the lowest states are too close to rank with confidence.", "In its magnetic order, a distortion strains the crystal by up to 1.6% and shifts atoms by up to 0.07 Å, which is averaged out in the structure that is given."]}, "run_times": {"this_property": ["Choice of a supercell: 2 s on 16 vCPUs (AMD EPYC).", "r²SCAN single point, 9 runs (spin-polarised): from 3.7 min (20 atoms, 504 k-points) to 30 min (60 atoms, 168 k-points) on 16 vCPUs, summing to 1.9 h.", "r²SCAN relaxation in a fixed cell, 16 runs (60 atoms, 3×3×3 k-mesh, spin-polarised): from 2.5 min (5 steps) to 8.1 min (6 steps) on 16 vCPUs, summing to 79 min.", "Together these used 51 vCPU-hours.", "Its runs, timed or not, include those on the perfect crystal, but not any shared ones behind its elements' energies and its competing phases."]}}